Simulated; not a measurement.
{"formula": "MgNbRh2", "space_group": "I4/mmm", "property": "optical response and colour of a metal", "method": {"name": "r²SCAN", "program": "dft", "known_error": "In our tests on 21 metals, its reflectance near 633 nm missed the measured one by 4 percentage points in the median, but by 19 to 28 in copper, TiN and AuAl₂, and in an earlier test by 38 in VN."}, "notes": ["The spectrum is that of independent particles, without local fields or spin–orbit coupling. The free electrons' damping isn't calculated, but taken as 0.1 eV. The transitions between bands are smeared by 0.1 eV, and their lifetimes, which would smooth peaks and dips, are left out.", "A reflectance is a flat surface's at normal incidence, and the colour is that of its mirror reflection in daylight. They and ε are means over polarisations. The film is free-standing and has that mean ε, and the sunlight is AM1.5G. The sphere is far smaller than the wavelength, and a value for a range is a mean over photon energy. The dip is the lowest clear local minimum from 390 to 750 nm, and its place is only rough.", "The lowest plasmon is taken as the first energy at which ε₁ rises through zero with an ε₂ under 2, or under 5 if that zero is sharp. The strongest peak of energy loss can lie far higher. Over 8 eV ε₁ often grazes zero, so the plasmon can be many eV wide, and another zero could have counted. Its energy hasn't been tested against measurement."], "caution": "The crystal's structure or ground state is in some doubt; see the notes after the results.", "values": {"unscreened_plasma_energy_of_free_electrons_eV": 4.29, "least_unscreened_plasma_energy_over_polarisations_eV": 2.23, "polarisation_of_plasmon_and_onset": "along c", "lowest_plasmon_eV": 10.97, "interband_onset_eV": null, "reflectance_percent": {"450 nm": 54, "550 nm": 51, "633 nm": 52, "650 nm": 53}, "permittivity_at_633_nm": {"ε1": 5.5, "ε2": 24}, "dip_in_reflectance": {"wavelength_nm": 520, "reflectance_percent": 49}, "interband_ε2": {"0.5 eV": 36, "0.75 eV": 33, "1 eV": 27, "1.25 eV": 27, "1.5 eV": 29, "2 eV": 24, "3 eV": 26, "5 eV": 9.9}, "colour_CIELAB": {"L*": 77, "a*": 3, "b*": -2, "C*": 4}, "sunlight_absorbed_by_an_opaque_piece_percent": 42, "daylight_through_a_10_nm_film_percent": 20, "width_of_hyperbolic_range_eV": 0.0, "absorption_of_a_small_sphere_in_water_um2_per_um3": {"400 to 700 nm": 9.7, "700 to 1350 nm": 4.7}, "mean_interband_ε2_from_800_to_2500_nm": 30}, "structure": {"cell": {"a": 4.249, "c": 6.775}, "sites": [["Mg", "2a", 0, 0, 0], ["Nb", "2b", 0, 0, 0.5], ["Rh", "4d", 0, 0.5, 0.25]], "relaxed_in": "r²SCAN", "starting_structure": "a calculated one from the Open Quantum Materials Database"}, "ground_state": {"method": "r²SCAN", "program": "dft", "energy_above_hull_meV_per_atom": 13, "magnetic_order": "none"}, "notes_on_the_results": {"notes": ["The free electrons' plasma energy is 4.29 eV (2.2 across c and 6.7 along c). The plasmon is given for light polarised along c, where the crystal conducts best. That polarisation's ε₁ first rises through zero at 1.69 eV, but with an ε₂ of 14 that is too damped to count as a plasmon. The lowest zero that is sharp, or has little loss, is the plasmon at 10.97 eV.", "Up to 8 eV, the mean ε₂ of the transitions between bands has a local peak of 26 at 2.9 eV. For light polarised along c, the ε₂ of the transitions between bands is already over 1 at 0.3 eV, the lowest energy that is looked at, so no onset is given. A clear window, in which it stays under 1 just above the plasmon, is looked for only where the plasmon lies under 5 eV.", "At 633 nm, by axis, ε is 5.5 + 29i across c and 5.6 + 14i along c. Depending on the polarisation, it reflects 57% across c and 42% along c, a contrast of 15 points.", "The absorption of a small sphere of it in water has no strong, clear peak between 0.5 and 5 eV, but rises to 47 μm² per μm³ by 5 eV. The sphere's plasmon needs ε₁ near −3.5 and a small ε₂.", "From 0.3 eV, the lowest energy that is looked at, to 1.68 eV, ε₁ is negative for one polarisation and positive for another, and that is the widest of several such stretches. But to count as hyperbolic it has to be larger in size than ε₂ in both, and no such range is 0.05 eV wide. Within that stretch it comes nearest at 1.04 eV, where ε is 22 + 35i across c and −27 + 16i along c.", "The remaining notes are on the crystal's structure and ground state.", "Learned potentials relaxed some other structures of this formula and put them higher, and DFT didn't calculate them, so one may still be lower."]}, "run_times": {"this_property": ["r²SCAN single point with independent-particle optics (4 atoms, 10×10×10 k-mesh, 65 bands, k·p interpolation between the k-points): 37 s on 4 vCPUs (AMD EPYC)."]}}